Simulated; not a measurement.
{"material": "amorphous Nb₀.₆P₀.₄O₂.₅ on GaN", "family": "amorphous insulators on GaN and silicon carbide", "design": {"channel": "GaN", "host": "Nb", "guest": "P", "share": 0.4, "nitrogen": 0}, "what": "one cell of amorphous Nb₀.₆P₀.₄O₂.₅", "formula": "Nb18O75P12", "method": "Quenched from the melt with the learned potential PET-MAD, which also gave the vibrations, and relaxed with its cell in r²SCAN (our DFT code). The gap with vibrations is from one snapshot, so its difference from the gap at rest is noisy. A gap is at Γ. It passes over one filled level for every 20 anions, and up to as many empty ones that are spread over fewer than ten atoms. The optical permittivity is from r²SCAN in VASP.", "check_against_measurements": {"summary": "Barriers for holes were compared with 18 photoemission values from three groups, mostly of simple oxides on GaN. A change of insulator within one group's values was 0.63 eV off, against 1.03 eV for predicting no change, but among the metal oxides alone it was hardly better than predicting no change. Barriers for electrons failed the same check (1.6 eV off, no better than no change), and oxynitrides, the interface's own dipole and the other properties are unchecked.", "properties": {"barrier for holes": {"bar": "missed, with an error in a change of 0.63 eV, where 0.5 was allowed and predicting no change gives 1.03", "least_change_taken_as_resolved": "0.65 eV"}}, "failed": {"barrier for electrons": "an error in a change of 1.63 eV, against a bar of 0.50 and 1.60 for predicting no change"}}, "known_limit": "Against 12 measured cases on GaN and SiC, ten of this method's conduction edges were within about 0.8 eV, as often high as low. MgO's was about 3 eV too low, and that of an oxide of Al and Ti 1.5 eV too high. So a change in the barrier for electrons between insulators was no better than predicting none.", "caveats": ["By our own rule, a cell is partly crystallised if its cations' strongest Bragg peak is over half a perfect crystal's. Glassy ones have 0.15 to 0.4 of it, and some lie between.", "The hybrid's gaps of these glasses can miss those of real films by about 2 eV either way. Silica's is 9.9 eV against a measured 8.9 (Afanas'ev and Stesmans, 2000), and MgO's barriers on GaN are 2.3 eV for holes and 0.1 for electrons, against a measured 1.2 and 2.8 (Supardan and colleagues, 2019)."], "quench_ps": 14.4, "partly_crystallised": false, "gap_ev": {"r2scan": 3.052, "hse06": 4.136, "dielectric_dependent_pbe0": 5.522, "dielectric_dependent_pbe0_with_vibrations": 5.455}, "cations": {"Nb": {"anions_around": 5.667, "median_bond_angstrom": 1.977}, "P": {"anions_around": 4.0, "median_bond_angstrom": 1.539}}, "largest_force_left_ev_angstrom": 0.145, "structure_from_learned_potential": {"lattice_angstrom": [[12.327, 0.0, 0.0], [0.0, 12.327, 0.0], [0.0, 0.0, 12.327]], "sites_fractional": [["O", 0.9217, 0.8693, 0.5428], ["Nb", 0.2522, 0.825, 0.2341], ["P", 0.0475, 0.1767, 0.0291], ["O", 0.8983, 0.3741, 0.3998], ["Nb", 0.2193, 0.4334, 0.3647], ["Nb", 0.6299, 0.311, 0.5691], ["O", 0.2303, 0.9878, 0.5441], ["O", 0.0717, 0.4875, 0.3715], ["O", 0.0251, 0.3507, 0.1919], ["O", 0.9351, 0.2214, 0.0557], ["O", 0.455, 0.7733, 0.8384], ["O", 0.4463, 0.534, 0.1109], ["O", 0.2915, 0.8894, 0.8331], ["P", 0.0456, 0.6765, 0.1607], ["O", 0.1746, 0.2828, 0.3112], ["O", 0.1771, 0.363, 0.5477], ["Nb", 0.3349, 0.8143, 0.9614], ["P", 0.5771, 0.9409, 0.3345], ["Nb", 0.1725, 0.3937, 0.898], ["Nb", 0.8128, 0.4562, 0.8863], ["O", 0.3878, 0.0763, 0.4686], ["O", 0.5784, 0.0611, 0.537], ["O", 0.8749, 0.5815, 0.9676], ["O", 0.9168, 0.5272, 0.5359], ["O", 0.564, 0.9118, 0.2134], ["Nb", 0.3122, 0.5633, 0.1017], ["P", 0.8391, 0.5092, 0.6294], ["O", 0.3118, 0.6954, 0.1988], ["O", 0.5428, 0.8753, 0.6613], ["O", 0.7124, 0.223, 0.6692], ["O", 0.2896, 0.1828, 0.6088], ["O", 0.5089, 0.8835, 0.4206], ["O", 0.3799, 0.0071, 0.6675], ["O", 0.179, 0.9436, 0.3466], ["O", 0.7934, 0.2513, 0.2389], ["P", 0.1398, 0.9502, 0.461], ["O", 0.0785, 0.5007, 0.8745], ["P", 0.1187, 0.3895, 0.6538], ["P", 0.5094, 0.115, 0.4524], ["O", 0.6117, 0.455, 0.5233], ["O", 0.757, 0.9693, 0.5986], ["O", 0.7137, 0.2603, 0.4498], ["O", 0.5023, 0.6345, 0.4448], ["P", 0.9978, 0.7738, 0.5276], ["P", 0.3223, 0.0702, 0.5809], ["O", 0.7931, 0.3919, 0.623], ["O", 0.2434, 0.8577, 0.0751], ["O", 0.2135, 0.3633, 0.7428], ["O", 0.7431, 0.5887, 0.6203], ["P", 0.9016, 0.7052, 0.9643], ["O", 0.6855, 0.4785, 0.8398], ["O", 0.3124, 0.6688, 0.979], ["O", 0.8917, 0.5265, 0.7418], ["O", 0.3458, 0.3668, 0.4359], ["O", 0.5165, 0.2357, 0.4554], ["Nb", 0.3516, 0.3599, 0.5864], ["O", 0.0469, 0.0254, 0.4868], ["Nb", 0.6545, 0.6035, 0.4871], ["P", 0.4611, 0.958, 0.1383], ["O", 0.9097, 0.2035, 0.5393], ["O", 0.4906, 0.3112, 0.6414], ["O", 0.0158, 0.719, 0.6374], ["Nb", 0.4005, 0.8451, 0.7253], ["O", 0.1145, 0.177, 0.1445], ["O", 0.3135, 0.7764, 0.3866], ["O", 0.0208, 0.3224, 0.6824], ["O", 0.5385, 0.0676, 0.3373], ["O", 0.0624, 0.0761, 0.9706], ["O", 0.9706, 0.6994, 0.4368], ["O", 0.9005, 0.096, 0.7024], ["Nb", 0.9265, 0.5322, 0.3661], ["O", 0.9924, 0.7127, 0.8745], ["Nb", 0.8929, 0.0336, 0.5481], ["O", 0.1952, 0.6821, 0.7785], ["O", 0.1065, 0.2764, 0.9662], ["O", 0.3681, 0.9339, 0.221], ["O", 0.6722, 0.7556, 0.5211], ["O", 0.8612, 0.3143, 0.8279], ["O", 0.7572, 0.5818, 0.3877], ["O", 0.1028, 0.7735, 0.219], ["O", 0.8562, 0.469, 0.2322], ["O", 0.2666, 0.4711, 0.2327], ["O", 0.9684, 0.6299, 0.2452], ["Nb", 0.8647, 0.3452, 0.1479], ["Nb", 0.851, 0.2341, 0.39], ["Nb", 0.6362, 0.8999, 0.5454], ["O", 0.6906, 0.9308, 0.3766], ["O", 0.3663, 0.4984, 0.6097], ["O", 0.9958, 0.1866, 0.3115], ["O", 0.2747, 0.444, 0.9886], ["O", 0.9707, 0.7308, 0.0729], ["O", 0.352, 0.7487, 0.6168], ["O", 0.1248, 0.5987, 0.1117], ["Nb", 0.8659, 0.2421, 0.6943], ["Nb", 0.0672, 0.6335, 0.763], ["O", 0.4569, 0.8706, 0.0469], ["O", 0.2593, 0.5693, 0.4366], ["Nb", 0.3591, 0.6727, 0.4795], ["O", 0.8396, 0.0686, 0.4164], ["P", 0.0767, 0.2496, 0.2438], ["O", 0.787, 0.3875, 0.0265], ["O", 0.1149, 0.8316, 0.5036], ["O", 0.1017, 0.5111, 0.6597], ["O", 0.4766, 0.0692, 0.1036], ["O", 0.8115, 0.7795, 0.9526]]}, "structure_after_r2scan": {"lattice_angstrom": [[12.533, -0.072, -0.193], [-0.072, 12.146, -0.351], [-0.193, -0.351, 12.085]], "sites_fractional": [["O", 0.9287, 0.8771, 0.5598], ["Nb", 0.2494, 0.8271, 0.2261], ["P", 0.0206, 0.1777, 0.027], ["O", 0.8792, 0.3879, 0.3997], ["Nb", 0.2182, 0.441, 0.3721], ["Nb", 0.6623, 0.3378, 0.6246], ["O", 0.1912, 0.0416, 0.527], ["O", 0.0713, 0.4966, 0.3862], ["O", 0.0004, 0.3623, 0.197], ["O", 0.91, 0.2235, 0.0544], ["O", 0.4444, 0.7402, 0.824], ["O", 0.4476, 0.5167, 0.1359], ["O", 0.3155, 0.895, 0.8371], ["P", 0.0433, 0.6722, 0.1557], ["O", 0.1492, 0.2921, 0.3188], ["O", 0.2072, 0.3639, 0.5534], ["Nb", 0.3195, 0.7789, 0.9445], ["P", 0.5637, 0.91, 0.3445], ["Nb", 0.1597, 0.3891, 0.9093], ["Nb", 0.8123, 0.4517, 0.8752], ["O", 0.3715, 0.05, 0.456], ["O", 0.5598, 0.061, 0.5378], ["O", 0.8554, 0.5916, 0.9547], ["O", 0.9406, 0.5436, 0.5415], ["O", 0.5429, 0.8618, 0.2248], ["Nb", 0.3186, 0.5494, 0.1091], ["P", 0.8644, 0.5231, 0.6323], ["O", 0.3108, 0.6922, 0.1984], ["O", 0.5489, 0.906, 0.6938], ["O", 0.7543, 0.2272, 0.6913], ["O", 0.3194, 0.1836, 0.6108], ["O", 0.5003, 0.8599, 0.4367], ["O", 0.3435, 0.9812, 0.6458], ["O", 0.1758, 0.9527, 0.331], ["O", 0.7644, 0.2657, 0.2394], ["P", 0.124, 0.9634, 0.4402], ["O", 0.091, 0.5139, 0.8793], ["P", 0.1479, 0.3964, 0.6583], ["P", 0.4896, 0.1008, 0.4448], ["O", 0.6233, 0.4692, 0.5503], ["O", 0.7586, 0.984, 0.6009], ["O", 0.7039, 0.2715, 0.4809], ["O", 0.5167, 0.6349, 0.435], ["P", 0.0071, 0.7856, 0.5341], ["P", 0.3104, 0.0648, 0.5685], ["O", 0.829, 0.4006, 0.6214], ["O", 0.2342, 0.8306, 0.0569], ["O", 0.2172, 0.3622, 0.7626], ["O", 0.7695, 0.6007, 0.6279], ["P", 0.8957, 0.7143, 0.9605], ["O", 0.6966, 0.4306, 0.783], ["O", 0.3263, 0.6303, 0.9758], ["O", 0.9178, 0.5418, 0.7483], ["O", 0.3505, 0.376, 0.4129], ["O", 0.479, 0.2204, 0.434], ["Nb", 0.3857, 0.3313, 0.5567], ["O", 0.0174, 0.0185, 0.4392], ["Nb", 0.6618, 0.6084, 0.4995], ["P", 0.4655, 0.9254, 0.1298], ["O", 0.9096, 0.2082, 0.5295], ["O", 0.5262, 0.2903, 0.6371], ["O", 0.0445, 0.732, 0.6401], ["Nb", 0.413, 0.844, 0.7306], ["O", 0.0868, 0.1834, 0.1459], ["O", 0.3076, 0.7993, 0.3757], ["O", 0.0432, 0.3337, 0.667], ["O", 0.5252, 0.0363, 0.3355], ["O", 0.0298, 0.0714, 0.9676], ["O", 0.9722, 0.7094, 0.4378], ["O", 0.937, 0.1007, 0.6884], ["Nb", 0.9301, 0.5416, 0.3707], ["O", 0.9882, 0.7166, 0.8756], ["Nb", 0.8873, 0.0392, 0.5332], ["O", 0.1986, 0.709, 0.8231], ["O", 0.0783, 0.2738, 0.9641], ["O", 0.3621, 0.9357, 0.1986], ["O", 0.6631, 0.7617, 0.5596], ["O", 0.9014, 0.3362, 0.8339], ["O", 0.7667, 0.593, 0.403], ["O", 0.1022, 0.7725, 0.2174], ["O", 0.8392, 0.4788, 0.2303], ["O", 0.2476, 0.4742, 0.2353], ["O", 0.9737, 0.623, 0.2415], ["Nb", 0.8413, 0.3512, 0.1458], ["Nb", 0.8223, 0.2468, 0.3909], ["Nb", 0.6325, 0.9097, 0.5672], ["O", 0.6765, 0.91, 0.3896], ["O", 0.3955, 0.4566, 0.627], ["O", 0.9667, 0.1989, 0.3096], ["O", 0.2659, 0.4157, 0.009], ["O", 0.9605, 0.7295, 0.0764], ["O", 0.3699, 0.7498, 0.603], ["O", 0.1172, 0.5959, 0.0972], ["Nb", 0.9027, 0.2481, 0.6904], ["Nb", 0.0789, 0.6426, 0.7729], ["O", 0.4454, 0.8322, 0.0395], ["O", 0.2807, 0.5828, 0.4412], ["Nb", 0.3791, 0.6964, 0.4565], ["O", 0.8121, 0.0773, 0.41], ["P", 0.0496, 0.2602, 0.2484], ["O", 0.7745, 0.3949, 0.011], ["O", 0.1153, 0.8496, 0.4962], ["O", 0.1346, 0.5218, 0.6683], ["O", 0.5161, 0.0261, 0.0981], ["O", 0.8145, 0.797, 0.9482]]}, "run_times": ["r²SCAN and HSE06 on the channel's crystal in our DFT code (4 atoms): 11 s on 16 vCPUs (Intel Xeon).", "melt, quench and vibrations of the glass with PET-MAD, 6 runs (105 atoms): 1,366 to 2,475 s each on 4 vCPUs (AMD EPYC).", "r²SCAN relaxation of the glass in our DFT code, 6 runs (105 atoms): 176 to 1,262 s each on 16 vCPUs (AMD EPYC, Intel Xeon).", "levels of the glass in our DFT code, once with HSE06 and twice with dielectric-dependent PBE0, 6 runs (105 atoms): 277 to 709 s each on 16 vCPUs (AMD EPYC, Intel Xeon).", "melt and quench of the insulator on the channel with PET-MAD, 10 runs (282 atoms): 1,297 to 1,551 s each on 16 vCPUs (AMD EPYC).", "r²SCAN relaxation of the stack in our DFT code, 10 runs (372 atoms): 467 to 1,531 s each on 16 vCPUs (Intel Xeon)."]}